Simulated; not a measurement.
{"formula": "Sc4RhSb", "space_group": "P2_1/m", "property": "magnetic ordering temperature, exchange couplings and magnons", "method": {"name": "r²SCAN linear response, with a classical Monte Carlo", "program": "The DFT code and UppASD 6.0.2"}, "notes": ["The spins are turned slightly, with all the electrons free to relax, and the energy is mapped on E = −Σ J e·e over pairs of unit vectors, so a positive J favours parallel spins.", "The Curie–Weiss temperature is much rougher than an ordering temperature, and can have the wrong sign where couplings compete.", "A coupling's neighbours are the number of such pairs that an atom of its first site has, on average.", "An element's sites are numbered as they come in the structure.", "The values leave out spin–orbit coupling.", "The remaining notes are on the crystal's structure and ground state.", "r²SCAN can give a metal moments that are too large, or that the real one lacks, and can choose the wrong order."], "caution": "Some of these results are doubtful; see the notes after them.", "structure": {"cell": {"a": 5.3, "b": 6.1, "c": 8.081, "beta": 100.39}, "sites": [["Sc", "2e", 0.1308, 0.25, 0.0502], ["Sc", "2e", 0.7999, 0.25, 0.6445], ["Sc", "4f", 0.3307, 0.508, 0.7474], ["Rh", "2e", 0.6204, 0.25, 0.9706], ["Sb", "2e", 0.2288, 0.25, 0.4218]], "relaxed_in": "r²SCAN", "starting_structure": "a calculated one from the Alexandria database"}, "values": {"curie_temperature_K": 157, "mean_field_temperature_K": 300, "curie_weiss_temperature_K": 275, "model_keeps_the_order": true, "magnon_bandwidth_meV": 478, "mean_spins_with_what_they_induce_μB": {"Sc2": 0.9, "Sc3": 0.48}, "chief_couplings": [{"pair": "Sc3–Sc3", "distance_Å": 2.95, "neighbours": 1, "J_meV": 11.5}, {"pair": "Sc3–Sc3", "distance_Å": 3.15, "neighbours": 1, "J_meV": -3.0}, {"pair": "Sc3–Sc3", "distance_Å": 4.15, "neighbours": 1, "J_meV": 4.1}, {"pair": "Sc2–Sc3", "distance_Å": 3.18, "neighbours": 2, "J_meV": 13.8}, {"pair": "Sc2–Sc3", "distance_Å": 3.2, "neighbours": 2, "J_meV": 21.3}, {"pair": "Sc2–Sc3", "distance_Å": 3.45, "neighbours": 2, "J_meV": 18.2}, {"pair": "Sc2–Sc3", "distance_Å": 5.3, "neighbours": 2, "J_meV": 3.1}, {"pair": "Sc2–Sc3", "distance_Å": 5.3, "neighbours": 2, "J_meV": -2.6}, {"pair": "Sc2–Sc3", "distance_Å": 5.3, "neighbours": 2, "J_meV": -0.9}, {"pair": "Sc2–Sc2", "distance_Å": 4.71, "neighbours": 2, "J_meV": -4.9}]}, "ground_state": {"method": "r²SCAN", "program": "dft", "energy_above_hull_meV_per_atom": 94, "magnetic_order": "ferromagnetic", "kind_of_order_is_decided_in_this_method": false}, "notes_on_the_results": {"notes": ["In this calculation it is a metal. The moments on Sc1 (0.10 μB) and Sb (0.11 μB) count as induced, and not as spins. Induced moments are by Hirshfeld's partitioning.", "All of one atom's couplings add up to: Sc2 +98.8, Sc3 +62.6 meV. The model fades them out between 12 and 24 Å, and each sum is of the faded ones, though the chief couplings are given whole.", "This order isn't quite stable in the model, but cooling it in UppASD finds nothing that is lower by a thousandth of its energy.", "In one direction its order has next to no stiffness, since its layers or chains are hardly coupled or since couplings cancel, and a lone layer or chain of such spins never quite orders. So the Monte Carlo's figure is only an estimate: the temperature at which the order spreads across the finite sample that was simulated, or across one of its layers. Whether and where the real crystal orders would depend on its anisotropy and on quantum fluctuations, which are left out. Couplings that oppose this order cancel 39% of those that favour it. The Monte Carlo's figure is sensitive to errors in that share.", "The magnons are from linear spin-wave theory without anisotropy, and some spins twist almost freely, at least in one direction, so no stiffness is given for the long waves. The higher magnons would be broadened by the electrons' spin flips. The model holds these small moments at a fixed size, so its magnons may be far off.", "The response is on a k-mesh of 360 points, with a smearing of 0.1 eV.", "Moments this small change their size as they turn, which the model leaves out, so the temperatures may be wrong by a factor of two or more.", "A metal's distant couplings converge slowly. In our test on 142 metals of up to 16 atoms, by the force theorem, a k-mesh 1.5 times as fine, with the couplings faded out by 36 Å, changed the mean-field temperature by a median 1%. It changed those stiffnesses and magnon speeds that we would give as values by a median 3%, and one in ten by over 14%, and it reversed the order's stability against small turns in 9 of the metals.", "The remaining notes are on the crystal's structure and ground state.", "The magnetic order is undecided, since the lowest states are too close to rank with confidence."]}, "run_times": {"this_property": ["r²SCAN single point (12 atoms, 60 k-points, spin-polarised, light settings): 35 s on 4 vCPUs (Intel Xeon).", "r²SCAN single point with exchange couplings (12 atoms, 360 k-points, spin-polarised): 33 min on 16 vCPUs (Intel Xeon).", "UppASD, classical Heisenberg Monte Carlo temperature scan with the model's ground state and spin waves (6 spins and 4,004 couplings per cell, supercells of some thousands of spins): 11 min on 4 vCPUs (AMD EPYC).", "Together these used 9.5 vCPU-hours."]}}